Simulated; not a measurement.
{"formula": "Sr7SiN6", "space_group": "Pbcn", "property": "spin–orbit splittings at the band edges", "method": {"name": "r²SCAN with spin–orbit coupling", "program": "dft", "known_error": "In our tests on 11 semiconductors with no atom heavier than tellurium, r²SCAN's split-off energies were typically 5% under the measured ones (in Carrier and Wei, arXiv:cond-mat/0403409), while its gaps are usually too narrow, and its spin splittings have had only one test against measurement (Sakano et al., arXiv:1205.3005)."}, "notes": ["The bands, and so the gap, were made self-consistent with spin–orbit coupling, with no atom moved.", "The crystal has an inversion, which with time reversal keeps every level twofold, so no band's spins are split.", "Coordinates of k are in the reciprocal axes of the conventional cell.", "The remaining notes are on the crystal's structure and ground state.", "The gap in r²SCAN is typically 20 to 30% too narrow, by our tests."], "structure": {"cell": {"a": 11.482, "b": 6.543, "c": 13.651}, "sites": [["Sr", "4c", 0, 0.0604, 0.25], ["Sr", "8d", 0.0391, 0.2402, 0.5208], ["Sr", "8d", 0.2055, 0.3871, 0.1271], ["Sr", "8d", 0.2235, 0.3554, 0.875], ["Si", "4c", 0, 0.5723, 0.25], ["N", "8d", 0.0424, 0.4139, 0.351], ["N", "8d", 0.1196, 0.2676, 0.7114], ["N", "8d", 0.1661, 0.0936, 0.0002]], "relaxed_in": "r²SCAN", "starting_structure": "a calculated one from the Materials Project"}, "values": {"r²SCAN_gap_without_the_coupling_eV": 1.66, "r²SCAN_gap_with_the_coupling_eV": 1.66, "valence_top_at": "zone-boundary point k = (0, 0.5, 0)", "conduction_bottom_at": "Γ", "valence_spin_splitting_meV": 0, "valence_spin_splitting_coefficient_α_eV_Å": 0, "conduction_spin_splitting_meV": 0, "conduction_spin_splitting_coefficient_α_eV_Å": 0}, "ground_state": {"method": "r²SCAN", "program": "dft", "energy_above_hull_meV_per_atom": 0, "magnetic_order": "none"}, "notes_on_the_results": {"notes": ["Without the coupling, neither edge is a threefold level that lies clear of the other bands, so no split-off energy is given."]}, "run_times": {"this_property": ["r²SCAN+SOC single point with band energies (56 atoms, 8 k-points, with a search for the band edges over many further k-points): 70 s on 16 vCPUs (Intel Xeon)."]}}